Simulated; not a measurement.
{"formula": "Hg2CdSeS2", "space_group": "Cmc2_1", "property": "Raman spectrum", "method": {"name": "harmonic modes at Γ, from force constants by displacements in r²SCAN+rVV10, and Born charges and Raman tensors by perturbation theory in r²SCAN, with Placzek's formula for a powder's areas at 532 nm and 300 K, off resonance", "program": "The DFT code, with our own scripts for the modes, their symmetries and their areas", "known_error": "In our tests on 40 insulators, half of 110 measured Raman lines were met within 1.4%, and nine in ten within 7%."}, "notes": ["Strongest means of largest area. Widths aren't calculated, and a narrow line may stand taller.", "Only a few kinds of bond are examined in naming a mode's motion, so it may also stretch others.", "The values leave out spin–orbit coupling."], "caution": "Some of these results are doubtful; see the notes after them.", "values": {"lines_allowed_by_symmetry": 33, "strongest_line_cm-1": null, "strongest_line_percent_of_area": null, "strongest_line_efficiency_1e-9_per_cm_per_sr": null, "total_efficiency_1e-9_per_cm_per_sr": null, "lines": [{"frequency_cm-1": 21, "symmetry": "A2", "area_percent_of_strongest": null, "kinetic_energy_and_motion": "Hg 80%"}, {"frequency_cm-1": 21, "symmetry": "A1", "area_percent_of_strongest": null, "kinetic_energy_and_motion": "Hg 83%"}, {"frequency_cm-1": 30, "symmetry": "A2", "area_percent_of_strongest": null, "kinetic_energy_and_motion": "Hg 94%"}, {"frequency_cm-1": 31, "symmetry": "B1", "area_percent_of_strongest": null, "kinetic_energy_and_motion": "Hg 95%"}, {"frequency_cm-1": 35, "symmetry": "B1", "area_percent_of_strongest": null, "kinetic_energy_and_motion": "Hg 64%, Cd 27%"}, {"frequency_cm-1": 36, "symmetry": "A1", "area_percent_of_strongest": null, "kinetic_energy_and_motion": "Hg 71%, Cd 18%"}, {"frequency_cm-1": 37, "symmetry": "B2", "area_percent_of_strongest": null, "kinetic_energy_and_motion": "Hg 75%"}, {"frequency_cm-1": 43, "symmetry": "A1", "area_percent_of_strongest": null, "kinetic_energy_and_motion": "Cd 55%, Hg 23%, Se 22%"}, {"frequency_cm-1": 44, "symmetry": "A2", "area_percent_of_strongest": null, "kinetic_energy_and_motion": "Hg 55%, Cd 35%"}, {"frequency_cm-1": 45, "symmetry": "B2", "area_percent_of_strongest": null, "kinetic_energy_and_motion": "Cd 44%, Hg 41%"}, {"frequency_cm-1": 93, "symmetry": "B2", "area_percent_of_strongest": null, "kinetic_energy_and_motion": "Hg 74%, Cd 17%"}, {"frequency_cm-1": 101, "symmetry": "B1", "area_percent_of_strongest": null, "kinetic_energy_and_motion": "Hg 60%, Cd 33%"}, {"frequency_cm-1": 102, "symmetry": "A1", "area_percent_of_strongest": null, "kinetic_energy_and_motion": "Cd 51%, Hg 44%"}, {"frequency_cm-1": 103, "symmetry": "A2", "area_percent_of_strongest": null, "kinetic_energy_and_motion": "Hg 51%, Cd 44%"}, {"frequency_cm-1": 106, "symmetry": "B2", "area_percent_of_strongest": null, "kinetic_energy_and_motion": "Cd 54%, Hg 35%"}, {"frequency_cm-1": 154, "symmetry": "B1", "area_percent_of_strongest": null, "kinetic_energy_and_motion": "Se 72%"}, {"frequency_cm-1": 157, "symmetry": "A2", "area_percent_of_strongest": null, "kinetic_energy_and_motion": "Se 85%"}, {"frequency_cm-1": 159, "symmetry": "A1", "area_percent_of_strongest": null, "kinetic_energy_and_motion": "Se 64%, Cd 22%"}, {"frequency_cm-1": 165, "symmetry": "B2", "area_percent_of_strongest": null, "kinetic_energy_and_motion": "Se 54%, Cd 31%"}, {"frequency_cm-1": 174, "symmetry": "A1", "area_percent_of_strongest": null, "kinetic_energy_and_motion": "Se 64%, Cd 23%"}, {"frequency_cm-1": 180, "symmetry": "B2", "area_percent_of_strongest": null, "kinetic_energy_and_motion": "Se 79%, Cd 18%"}, {"frequency_cm-1": 213, "symmetry": "A1", "area_percent_of_strongest": null, "kinetic_energy_and_motion": "S 74%, Se 17%; stretches Hg–S"}, {"frequency_cm-1": 221, "symmetry": "B2", "area_percent_of_strongest": null, "kinetic_energy_and_motion": "S 78%; stretches Hg–S"}, {"frequency_cm-1": 236, "symmetry": "B1", "area_percent_of_strongest": null, "kinetic_energy_and_motion": "S 85%; stretches Hg–S"}, {"frequency_cm-1": 246, "symmetry": "A1", "area_percent_of_strongest": null, "kinetic_energy_and_motion": "S 89%; stretches Hg–S"}, {"frequency_cm-1": 250, "symmetry": "A2", "area_percent_of_strongest": null, "kinetic_energy_and_motion": "S 89%; stretches Hg–S"}, {"frequency_cm-1": 254, "symmetry": "A2", "area_percent_of_strongest": null, "kinetic_energy_and_motion": "S 96%; stretches Hg–S"}, {"frequency_cm-1": 257, "symmetry": "B1", "area_percent_of_strongest": null, "kinetic_energy_and_motion": "S 93%; stretches Hg–S"}, {"frequency_cm-1": 267, "symmetry": "A2", "area_percent_of_strongest": null, "kinetic_energy_and_motion": "S 91%; stretches Hg–S and Cd–S"}, {"frequency_cm-1": 268, "symmetry": "B2", "area_percent_of_strongest": null, "kinetic_energy_and_motion": "S 95%; stretches Hg–S and Cd–S"}, {"frequency_cm-1": 281, "symmetry": "B2", "area_percent_of_strongest": null, "kinetic_energy_and_motion": "S 96%; stretches Hg–S"}, {"frequency_cm-1": 284, "symmetry": "A1", "area_percent_of_strongest": null, "kinetic_energy_and_motion": "S 94%; stretches Hg–S and Cd–S"}, {"frequency_cm-1": 285, "symmetry": "B1", "area_percent_of_strongest": null, "kinetic_energy_and_motion": "S 92%; stretches Hg–S and Cd–S"}], "optical_modes_by_where_symmetry_allows_them": {"Raman": "8A2", "Raman and infrared": "9A1 + 7B1 + 9B2"}, "mean_electronic_permittivity": null}, "structure": {"cell": {"a": 12.642, "b": 7.3, "c": 6.891}, "sites": [["Hg", "8b", 0.1714, 0.1621, 0], ["Cd", "4a", 0, 0.3235, 0.4831], ["Se", "4a", 0, 0.3321, 0.8667], ["S", "8b", 0.1674, 0.1657, 0.371]], "relaxed_in": "r²SCAN+rVV10", "starting_structure": "a calculated one from the Alexandria database"}, "ground_state": {"method": "r²SCAN+rVV10", "program": "dft", "energy_above_hull_meV_per_atom": 43, "magnetic_order": "none"}, "notes_on_the_results": {"notes": ["In r²SCAN+rVV10 the crystal has almost no gap, so any laser would be in resonance.", "In r²SCAN+rVV10 the least direct gap is only 0.25 eV, under our limit of 0.3 eV, below which the response to a field may not be converged.", "In r²SCAN+rVV10 the least direct gap is only 0.25 eV, under our limit of 0.7 eV, below which a response of third order depends strongly on the gap, and may not be converged. So the lines' areas, the permittivity and any longitudinal frequency are unsettled, and nothing that rests on them counts as a value.", "Its lines under 50 cm⁻¹ aren't counted among the strongest, in the shares or in the efficiencies. They lie close to the laser's own line, and their areas go nearly as the inverse square of an unsure frequency. As calculated, and in percent of the strongest line above 50 cm⁻¹, those areas are 188 at 21, 176 at 21, 19 at 30, under 1 at 31, 69 at 35, 40 at 36, 6 at 37, 166 at 43, 42 at 44 and 42 at 45 cm⁻¹.", "By the unsettled areas, the line of largest area above 50 cm⁻¹, at 213 cm⁻¹ and of symmetry A1, has an efficiency of 1138 × 10⁻⁹ per cm and steradian, and 21% of the area of all the transverse lines above 50 cm⁻¹. Together, they have 5547 × 10⁻⁹ per cm and steradian.", "The line at 159 cm⁻¹ is 89% as strong as the strongest, so a small error could make them change places.", "In the vibration at 213 cm⁻¹, with the largest move of an atom taken as 0.1 Å, the first-order changes of length include +0.03 Å for Cd–S (2.53 Å long), −0.11 to +0.04 Å for Hg–S (2.55 to 2.56 Å long) and −0.04 to +0.05 Å for Cd–Se (2.64 Å long).", "With a least direct gap of only 0.25 eV in r²SCAN+rVV10, the Raman strengths are rough, and in our test a gap of 1.2 eV gave ZnO the wrong strongest line. They grow fast as a gap narrows, so any error in the gap shows in them, and a laser of 2.33 eV that is near the real gap, or above it, gives other strengths, by resonance.", "Polar modes are given at their transverse frequencies, with only the Raman area that is scattered within about 15 cm⁻¹ of those. Their longitudinal and oblique waves scatter at other frequencies, up to 291 cm⁻¹, and are left out of the lines, the total and the shares.", "A separate calculation of its harmonic spectrum, by frozen waves, found no imaginary mode at its own wavevectors.", "The remaining notes are on the crystal's structure and ground state.", "In r²SCAN+rVV10, a gap as narrow as this crystal's is often half the real one, or less."]}, "run_times": {"this_property": ["r²SCAN+rVV10 finite-difference Γ-point phonons with their ground state (12 atoms, 120 k-points): 4.2 min on 16 vCPUs (AMD EPYC).", "r²SCAN+rVV10 finite-difference Γ-point phonons with their ground state (12 atoms, 504 k-points): 12 min on 16 vCPUs (AMD EPYC).", "r²SCAN DFPT permittivity and Born charges with their ground state (12 atoms, 120 k-points, further k-points of its own for the field's response): 14 min on 4 vCPUs (Intel Xeon 6975P-C).", "r²SCAN DFPT Raman tensors and χ⁽²⁾ with their ground state (12 atoms, 4×4×4 k-mesh, 8×8×8 k-mesh for the density and further k-points of its own for the field's response): 27 min on 16 vCPUs (AMD EPYC).", "Together these used 12 vCPU-hours."]}}